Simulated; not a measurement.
{"formula": "SrAl2O4", "space_group": "C2", "property": "infrared spectrum", "method": {"name": "r²SCAN, from the harmonic vibrations at Γ and the Born charges", "program": "dft", "known_error": "In our tests of r²SCAN on 200 measured infrared and Raman lines of 41 crystals, half of the frequencies were within 1.6% and nine in ten within 7%, soft ones worst, but no intensity was compared with a measurement."}, "notes": ["By symmetry, the optical modes are 19A + 20B, seen in both Raman and infrared spectra.", "Only a few kinds of bond are examined in naming a mode's motion, so it may also stretch others.", "The lines are at their harmonic, transverse frequencies. Stability away from Γ wasn't calculated. Intensities are areas, averaged over directions and for a mole of the formula as it's written. A relative one has the largest as 100. Brackets give the direction of the field that is absorbed. Only the main shares of the kinetic energy are given.", "The remaining notes are on the crystal's structure and ground state.", "The gap in r²SCAN is typically 20 to 30% too narrow, by our tests."], "caution": "Some of these results are doubtful; see the notes after them.", "values": {"infrared_active_lines": 39, "strongest_line_cm-1": 658, "its_intensity_km_per_mol": 387, "total_intensity_km_per_mol": 4178, "highest_polar_longitudinal_frequency_cm-1": 946, "lines": [{"frequency_cm-1": 72, "symmetry": "B (⊥ b)", "relative_intensity": 24, "raman_active": true, "kinetic_energy": "O 50%, Sr 36%"}, {"frequency_cm-1": 94, "symmetry": "A (∥ b)", "relative_intensity": 0, "raman_active": true, "kinetic_energy": "Sr 87%"}, {"frequency_cm-1": 97, "symmetry": "B (⊥ b)", "relative_intensity": 15, "raman_active": true, "kinetic_energy": "O 62%, Sr 20%, Al 18%"}, {"frequency_cm-1": 116, "symmetry": "A (∥ b)", "relative_intensity": 5, "raman_active": true, "kinetic_energy": "O 57%, Sr 23%, Al 20%"}, {"frequency_cm-1": 117, "symmetry": "B (⊥ b)", "relative_intensity": 2, "raman_active": true, "kinetic_energy": "Sr 96%"}, {"frequency_cm-1": 145, "symmetry": "B (⊥ b)", "relative_intensity": 15, "raman_active": true, "kinetic_energy": "O 72%"}, {"frequency_cm-1": 153, "symmetry": "A (∥ b)", "relative_intensity": 5, "raman_active": true, "kinetic_energy": "O 54%, Sr 33%"}, {"frequency_cm-1": 172, "symmetry": "A (∥ b)", "relative_intensity": 6, "raman_active": true, "kinetic_energy": "Sr 80%, O 16%"}, {"frequency_cm-1": 177, "symmetry": "A (∥ b)", "relative_intensity": 15, "raman_active": true, "kinetic_energy": "O 59%, Sr 27%"}, {"frequency_cm-1": 194, "symmetry": "B (⊥ b)", "relative_intensity": 28, "raman_active": true, "kinetic_energy": "Sr 44%, O 38%, Al 18%"}, {"frequency_cm-1": 241, "symmetry": "A (∥ b)", "relative_intensity": 0, "raman_active": true, "kinetic_energy": "O 77%, Al 20%"}, {"frequency_cm-1": 250, "symmetry": "B (⊥ b)", "relative_intensity": 0, "raman_active": true, "kinetic_energy": "O 67%, Al 30%"}, {"frequency_cm-1": 272, "symmetry": "A (∥ b)", "relative_intensity": 0, "raman_active": true, "kinetic_energy": "O 83%, Al 16%"}, {"frequency_cm-1": 277, "symmetry": "B (⊥ b)", "relative_intensity": 0, "raman_active": true, "kinetic_energy": "O 88%"}, {"frequency_cm-1": 308, "symmetry": "A (∥ b)", "relative_intensity": 0, "raman_active": true, "kinetic_energy": "Al 49%, O 48%"}, {"frequency_cm-1": 352, "symmetry": "B (⊥ b)", "relative_intensity": 5, "raman_active": true, "kinetic_energy": "O 78%, Al 22%"}, {"frequency_cm-1": 361, "symmetry": "B (⊥ b)", "relative_intensity": 9, "raman_active": true, "kinetic_energy": "O 84%, Al 15%"}, {"frequency_cm-1": 390, "symmetry": "A (∥ b)", "relative_intensity": 3, "raman_active": true, "kinetic_energy": "O 75%, Al 25%"}, {"frequency_cm-1": 400, "symmetry": "B (⊥ b)", "relative_intensity": 79, "raman_active": true, "kinetic_energy": "O 70%, Al 29%"}, {"frequency_cm-1": 419, "symmetry": "A (∥ b)", "relative_intensity": 42, "raman_active": true, "kinetic_energy": "Al 52%, O 48%"}, {"frequency_cm-1": 427, "symmetry": "B (⊥ b)", "relative_intensity": 33, "raman_active": true, "kinetic_energy": "O 61%, Al 39%"}, {"frequency_cm-1": 439, "symmetry": "A (∥ b)", "relative_intensity": 0, "raman_active": true, "kinetic_energy": "O 63%, Al 36%"}, {"frequency_cm-1": 440, "symmetry": "B (⊥ b)", "relative_intensity": 18, "raman_active": true, "kinetic_energy": "Al 52%, O 47%"}, {"frequency_cm-1": 459, "symmetry": "A (∥ b)", "relative_intensity": 0, "raman_active": true, "kinetic_energy": "O 87%"}, {"frequency_cm-1": 490, "symmetry": "A (∥ b)", "relative_intensity": 3, "raman_active": true, "kinetic_energy": "O 82%, Al 18%"}, {"frequency_cm-1": 584, "symmetry": "B (⊥ b)", "relative_intensity": 11, "raman_active": true, "kinetic_energy": "Al 60%, O 40%"}, {"frequency_cm-1": 585, "symmetry": "A (∥ b)", "relative_intensity": 9, "raman_active": true, "kinetic_energy": "Al 75%, O 25%", "motion": "stretches Al–O"}, {"frequency_cm-1": 643, "symmetry": "A (∥ b)", "relative_intensity": 24, "raman_active": true, "kinetic_energy": "Al 65%, O 35%", "motion": "stretches Al–O"}, {"frequency_cm-1": 648, "symmetry": "A (∥ b)", "relative_intensity": 73, "raman_active": true, "kinetic_energy": "Al 71%, O 28%", "motion": "stretches Al–O"}, {"frequency_cm-1": 658, "symmetry": "B (⊥ b)", "relative_intensity": 100, "raman_active": true, "kinetic_energy": "Al 64%, O 36%", "motion": "stretches Al–O"}, {"frequency_cm-1": 684, "symmetry": "B (⊥ b)", "relative_intensity": 11, "raman_active": true, "kinetic_energy": "Al 55%, O 45%", "motion": "stretches Al–O"}, {"frequency_cm-1": 779, "symmetry": "B (⊥ b)", "relative_intensity": 79, "raman_active": true, "kinetic_energy": "O 80%, Al 20%", "motion": "stretches Al–O"}, {"frequency_cm-1": 797, "symmetry": "B (⊥ b)", "relative_intensity": 85, "raman_active": true, "kinetic_energy": "O 79%, Al 21%", "motion": "stretches Al–O"}, {"frequency_cm-1": 814, "symmetry": "A (∥ b)", "relative_intensity": 83, "raman_active": true, "kinetic_energy": "O 72%, Al 28%", "motion": "stretches Al–O"}, {"frequency_cm-1": 835, "symmetry": "B (⊥ b)", "relative_intensity": 95, "raman_active": true, "kinetic_energy": "O 73%, Al 27%", "motion": "stretches Al–O"}, {"frequency_cm-1": 843, "symmetry": "A (∥ b)", "relative_intensity": 92, "raman_active": true, "kinetic_energy": "O 71%, Al 29%", "motion": "stretches Al–O"}, {"frequency_cm-1": 860, "symmetry": "B (⊥ b)", "relative_intensity": 30, "raman_active": true, "kinetic_energy": "O 79%, Al 21%", "motion": "stretches Al–O"}, {"frequency_cm-1": 882, "symmetry": "B (⊥ b)", "relative_intensity": 74, "raman_active": true, "kinetic_energy": "O 86%", "motion": "stretches Al–O"}, {"frequency_cm-1": 923, "symmetry": "A (∥ b)", "relative_intensity": 0, "raman_active": true, "kinetic_energy": "O 79%, Al 21%", "motion": "stretches Al–O"}]}, "structure": {"cell": {"a": 8.974, "b": 5.069, "c": 8.502, "beta": 93.64}, "sites": [["Sr", "4c", 0.0126, 0, 0.2413], ["Al", "4c", 0.1659, 0.4799, 0.5529], ["Al", "4c", 0.1671, 0.5339, 0.9437], ["O", "2a", 0, 0.6722, 0], ["O", "2b", 0, 0.3044, 0.5], ["O", "4c", 0.1667, 0.6128, 0.7434], ["O", "4c", 0.1735, 0.1909, 0.9699], ["O", "4c", 0.1867, 0.7507, 0.4295]], "relaxed_in": "r²SCAN", "starting_structure": "a calculated one from the Materials Project"}, "ground_state": {"method": "r²SCAN", "program": "dft", "energy_above_hull_meV_per_atom": 15, "magnetic_order": "none"}, "notes_on_the_results": {"notes": ["The second strongest line, at 835 cm⁻¹, is 95% as strong as the strongest, so a small error could make them change places.", "The Born charges, as means over directions and each element's atoms, are 2.48 for Sr, 2.48 for Al and −1.86 for O. A line's dipole needn't follow from the mean Born charges, since their principal values run from −2.42 to −1.34 for O.", "The remaining notes are on the crystal's structure and ground state.", "The crystal lies 15 meV per atom above another structure of this formula, a measured one (COD 2002284) in space group P2_1."]}, "run_times": {"this_property": ["r²SCAN DFPT Γ-point phonons, permittivity and Born charges with their ground state (14 atoms, 48 k-points, further k-points of its own for the field's response): 35 s on 16 vCPUs (AMD EPYC)."]}}